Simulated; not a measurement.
{"formula": "Al10Si2O19", "space_group": "Pm", "property": "Seebeck coefficient against doping and temperature", "of": {"carriers": "holes"}, "method": {"name": "Boltzmann equation at a constant relaxation time, on r²SCAN's bands with spin–orbit coupling", "program": "The DFT code and BoltzTraP2 26.3.1", "known_error": "In our only tests with gaps over 1 eV in r²SCAN, on three oxides and TiCoSb, whose gaps reach 2.2 eV, it fell short of all 14 measured coefficients, typically by a third. Our checks add no k-points between the lines that a note describes, so a value can occasionally be off by several times what they show, above all where many bands cross near an edge, as in a supercell."}, "notes": ["Each mass is that of one parabolic band with as many holes and the same conductivity or Seebeck coefficient.", "While one sign of carrier conducts, the coefficient depends on how the relaxation time changes with energy, and not on its length. The second set of values has scattering in proportion to the density of states, which in doped crystals missed measurements by more, nearly always falling short, and sometimes had the wrong sign.", "Doping only moves the Fermi level in the static crystal's bands, which is crude at 10²¹ per cm³. Phonon drag and polarons are left out, and whether the crystal can be so doped or so heated isn't calculated.", "The remaining notes are on the crystal's structure and ground state.", "The gap in r²SCAN is typically 20 to 30% too narrow, by our tests."], "caution": "Some of these results are doubtful; see the notes after them.", "values": {"net_doping_per_cm3": [1e+18, 1e+19, 1e+20, 1e+21], "seebeck_coefficient_microvolt_per_K": {"300 K": [778, 579, 380, 172], "600 K": [797, 599, 399, 191], "900 K": [805, 607, 408, 200]}, "seebeck_coefficient_with_scattering_by_density_of_states_microvolt_per_K": {"300 K": [839, 641, 441, 226], "600 K": [840, 641, 442, 229], "900 K": [832, 633, 434, 221]}, "seebeck_coefficient_by_axis_microvolt_per_K": {"best conducting": {"300 K": [779, 580, 381, 173], "600 K": [798, 599, 400, 191], "900 K": [805, 607, 408, 200]}, "second": {"300 K": [677, 478, 277, 45], "600 K": [721, 522, 324, 138], "900 K": [830, 631, 436, 270]}, "third": {"300 K": [673, 474, 273, 44], "600 K": [699, 500, 300, 80], "900 K": [753, 555, 357, 179]}}, "conductivity_over_relaxation_time_1e18_per_ohm_m_s": {"300 K": [0.00097, 0.0097, 0.097, 1.0], "600 K": [0.0011, 0.011, 0.11, 1.1], "900 K": [0.0012, 0.012, 0.12, 1.2]}, "conductivity_over_relaxation_time_by_axis_1e18_per_ohm_m_s": {"best conducting": {"300 K": [0.0029, 0.029, 0.29, 3.0], "600 K": [0.0033, 0.033, 0.33, 3.4], "900 K": [0.0035, 0.035, 0.35, 3.6]}, "second": {"300 K": [1.8e-05, 0.00018, 0.0017, 0.011], "600 K": [9.2e-06, 9.2e-05, 0.0009, 0.0067], "900 K": [8.3e-06, 8.3e-05, 0.00082, 0.0078]}, "third": {"300 K": [1.6e-05, 0.00016, 0.0015, 0.0095], "600 K": [8e-06, 7.9e-05, 0.00077, 0.0052], "900 K": [5.7e-06, 5.7e-05, 0.00056, 0.0044]}}, "fermi_level_below_the_valence_band_top_eV": {"300 K": [-0.19, -0.13, -0.07, 0.0], "600 K": [-0.4, -0.28, -0.16, -0.02], "900 K": [-0.61, -0.43, -0.25, -0.05]}, "conductivity_mass_in_electron_masses": {"300 K": [29, 29, 29, 28], "600 K": [26, 26, 26, 25], "900 K": [24, 24, 24, 24]}, "seebeck_mass_in_electron_masses": {"300 K": [9.0, 9.0, 8.9, 7.5], "600 K": [5.2, 5.2, 5.2, 4.4], "900 K": [3.7, 3.7, 3.7, 3.2]}, "highest_power_factor_over_relaxation_time_1e10_W_per_m_K2_s": {"300 K": 3.0, "600 K": 4.2, "900 K": 4.8}, "doping_at_that_power_factor_per_cm3": {"300 K": 9e+20, "600 K": 1e+21, "900 K": 1e+21}, "seebeck_coefficient_at_that_power_factor_microvolt_per_K": {"300 K": 187, "600 K": 191, "900 K": 200}, "gap_of_these_bands_eV": 4.68}, "structure": {"cell": {"a": 7.446, "b": 2.896, "c": 16.071, "beta": 90.77}, "sites": [["Al", "1a", 0, 0, 0], ["Al", "1a", 0.0021, 0, 0.4744], ["Al", "1a", 0.0975, 0, 0.2963], ["Al", "1a", 0.1961, 0, 0.7312], ["Al", "1a", 0.5888, 0, 0.0204], ["Al", "1a", 0.6997, 0, 0.3159], ["Al", "1b", 0.3169, 0.5, 0.8974], ["Al", "1b", 0.3697, 0.5, 0.4115], ["Al", "1b", 0.8456, 0.5, 0.1585], ["Al", "1b", 0.8623, 0.5, 0.6374], ["Si", "1a", 0.4932, 0, 0.5828], ["Si", "1a", 0.693, 0, 0.8464], ["O", "1a", 0.1811, 0, 0.9324], ["O", "1a", 0.2323, 0, 0.4566], ["O", "1a", 0.347, 0, 0.6514], ["O", "1a", 0.4783, 0, 0.858], ["O", "1a", 0.5186, 0, 0.3842], ["O", "1a", 0.6947, 0, 0.6243], ["O", "1a", 0.7127, 0, 0.1102], ["O", "1a", 0.78, 0, 0.9413], ["O", "1a", 0.9135, 0, 0.3719], ["O", "1a", 0.986, 0, 0.6801], ["O", "1a", 0.9796, 0, 0.2033], ["O", "1b", 0.213, 0.5, 0.7909], ["O", "1b", 0.2241, 0.5, 0.3146], ["O", "1b", 0.469, 0.5, 0.9965], ["O", "1b", 0.4888, 0.5, 0.5296], ["O", "1b", 0.6991, 0.5, 0.2562], ["O", "1b", 0.7496, 0.5, 0.8023], ["O", "1b", 0.9376, 0.5, 0.5295], ["O", "1b", 0.9916, 0.5, 0.0575]], "relaxed_in": "r²SCAN", "starting_structure": "a calculated one from the Materials Project"}, "ground_state": {"method": "r²SCAN", "program": "dft", "energy_above_hull_meV_per_atom": 75, "magnetic_order": "none"}, "notes_on_the_results": {"notes": ["The holes are so heavy that they may hop rather than move in bands, which the calculation assumes.", "The bands have a gap of 4.68 eV, against a gap of 4.68 eV without spin–orbit coupling.", "The sums count the calculated bands' states within 1.2 eV of the band edges, with BoltzTraP2's limit on the Fermi function's argument (fd._FD_XMAX) set to 60. For the second set, our script finds the mean squared velocity at each energy in bins of 0.005 meV, on up to eight randomly shifted k-meshes.", "BoltzTraP2 interpolated the bands from 624 k-points that symmetry leaves distinct, and misses further points near the edges by about 1 meV. The crystal's lattice planes lie up to 16.1 Å apart, so each k-point near a band edge was put on a line of 16 across the zone, at right angles to those planes. As a check, the sums were repeated with lines of half as many, and with a Fourier series that is smoother from one line to the next, each time with other random shifts. That changes the given tables of Seebeck coefficients and conductivities by 4% or less, with a coefficient's size taken as at least 86 μV/K and at most 500.", "The values without an axis are for grains of all orientations side by side. In so low a symmetry the axes are the conductivity's principal ones, which are found anew at each doping and temperature. It can conduct under 5% as well along the second and along the third as it does at best, so the coefficient there is of little use.", "The highest power factor is sought among the dopings of 10¹⁷ to 10²¹ per cm³ that give the coefficient the carriers' own sign, and leave the Fermi level within 0.5 eV of the gap. At 600 and 900 K it is still rising at one of those limits.", "The remaining notes are on the crystal's structure and ground state.", "Learned potentials relaxed some other structures of this formula and put them higher, and DFT didn't calculate them, so one may still be lower."]}, "run_times": {"this_property": ["r²SCAN+SOC single point with band energies, 3 runs (31 atoms, 30 k-points): from 50 s (bands at 39 k-points) to 73 s (bands at 85 k-points) on 16 vCPUs (AMD EPYC), summing to 3.1 min.", "r²SCAN+SOC single point with band energies, 2 runs (31 atoms, 30 k-points, bands at 233 k-points): 9.0 to 11 min each on 16 vCPUs (Intel Xeon).", "BoltzTraP2, band interpolation and Boltzmann transport, 3 runs (31 atoms, 24 bands): from 52 s (320 irreducible k-points) to 90 s (624 irreducible k-points) on 4 vCPUs (Intel Xeon), summing to 3.4 min.", "Together these used 6.4 vCPU-hours."]}}